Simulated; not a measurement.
{"formula": "Hf4Ru2In5", "space_group": "P2/m", "property": "orbital make-up of the electronic states", "method": {"name": "r²SCAN, with Löwdin's projections of the states", "program": "our DFT code", "known_error": "In our tests on 61 crystals, our DFT code and VASP agreed within 0.05 eV on a centre and 1 point on a share nine times in ten, but another choice of orbitals often changes a share by 10 to 60% of itself, and typically moves a centre by 0.1 eV, or by 0.3 for an early metal's d and 0.7 for a metal's p."}, "notes": ["Our DFT code projects the states on free atoms' orbitals, made orthogonal by Löwdin's method, and our own script averages over energy, so counts and shares are approximate.", "A shell's centre is the mean energy of the middle 80% of its filled states, over all its element's atoms, and its marks are the means around their 10% and 90% points. Its count includes its share of the bonds, so a formally empty shell has one too.", "Energies are from the Fermi level, and states are counted down to −12 eV, or −17 for Hf 5d, In 5s and In 5p. A shell may have gaps between its marks, so its centre is a mean and needn't be a level. Weight in a distant band can pull a mark far out, and the centre too.", "Densities of states are of both spins, and are converged to about 5%, except beside narrow peaks and in dips. Those at the Fermi level are averaged over about 0.1 eV, so beside a steep edge they take in its tail.", "The rest of the states lies in shells that aren't named, such as most elements' outer s, or in no orbital, as between the atoms. Most metals' empty p shells aren't projected on, so their neighbours' counts and shares take in part of that weight.", "These states are calculated without spin–orbit coupling, which would split Hf 5d and In 5p."], "structure": {"cell": {"a": 7.623, "b": 3.22, "c": 9.386, "beta": 93.56}, "sites": [["Hf", "2m", 0.2985, 0, 0.5647], ["Hf", "2m", 0.3086, 0, 0.1475], ["Ru", "2n", 0.417, 0.5, 0.3568], ["In", "1b", 0, 0.5, 0], ["In", "2n", 0.0357, 0.5, 0.333], ["In", "2n", 0.3462, 0.5, 0.8636]], "relaxed_in": "r²SCAN", "starting_structure": "a calculated one from the Alexandria database"}, "values": {"filled_shells": {"Hf 5d": {"electrons_per_atom": 3.0, "centre_eV": -2.36, "lower_mark_eV": -5.1, "upper_mark_eV": -0.5}, "Ru 4d": {"electrons_per_atom": 7.3, "centre_eV": -2.63, "lower_mark_eV": -4.1, "upper_mark_eV": -1.2}, "In 5s": {"electrons_per_atom": 1.1, "centre_eV": -5.85, "lower_mark_eV": -8.5, "upper_mark_eV": -2.1}, "In 5p": {"electrons_per_atom": 2.2, "centre_eV": -3.0, "lower_mark_eV": -7.0, "upper_mark_eV": -0.6}}, "states_at_the_fermi_level_per_eV_per_atom": 0.52, "mean_states_per_eV_per_atom_in_ranges_from_the_fermi_level": {"−1.5 to 0 eV": 0.64, "−0.3 to 0 eV": 0.46, "0 to 0.3 eV": 0.41, "0 to 1.5 eV": 0.46}, "shares_at_the_fermi_level_percent": {"Hf 5d": 46, "In 5p": 31, "Ru 4d": 15, "In 5s": 3, "the rest": 5}, "states_at_the_fermi_level_per_eV_per_atom_of_its_element": {"Hf 5d": 0.65, "Ru 4d": 0.44, "In 5s": 0.039, "In 5p": 0.35}}, "ground_state": {"method": "r²SCAN", "program": "our DFT code", "energy_above_hull_meV_per_atom": 57, "magnetic_order": "none"}, "notes_on_the_results": {"notes": ["Within 1.5 eV of the Fermi level the density of states, per eV and atom and averaged over about 0.1 eV, is highest (0.86) at −1.45 eV. Within 1.5 eV of the Fermi level it is lowest (0.24) at +0.35 eV."]}, "run_times": {"this_property": ["Our DFT code, r²SCAN single point with density of states (11 atoms, 220 k-points, 1,260-point k-mesh for the density of states): 2.0 min on 16 vCPUs (Intel Xeon)."]}}